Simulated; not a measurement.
{"step": "Ru(C2H5)Cp(CO)2* → Ru(C2H5)(CO)2* + (Cp)*", "covered_by": "C2H5*, 8 in the cell, or 5.0 a nm²", "abbreviations": {"Cp": "cyclopentadienyl, C5H5"}, "face": "Ru(0001)", "about": "Part of a network of reactions for the thermal atomic layer deposition of Ru on itself. The slab was cut from the crystal at rev-vdW-DF2's lattice (a = 2.711, c = 4.276 Å), and is 6.4 Å thick, with its lowest 50% of atoms held. In rev-vdW-DF2's tests of this slab with Cl, CO and an adatom, a finer k-mesh than the energies' moved an energy of adsorption by up to 0.01 eV (0.5%), a wider cell (where the site was the same) by 0.01 eV (0.6%), and more held layers by 0.07 eV (3.3%), where the percentages are of those energies' mean size.", "method": "Plane-wave PAW DFT in our DFT code. rev-vdW-DF2 made the structures and vibrations, from starts that learned potentials proposed, and r²SCAN+rVV10, optB88-vdW and RPBE are single points on those structures. optB88-vdW is close kin to rev-vdW-DF2, so their agreement shows little. RPBE has no dispersion, so it binds large fragments too weakly, to the slab and to each other. A star marks what is adsorbed. Energies are electronic, with no zero-point energy unless they say so. PET-MAD ran with D3 dispersion. The slab is Ru100, with its lowest 50 atoms held, in a cell of 1.59 nm² by 25 Å, with a dipole correction. Its k-mesh is 2×2 shifted for structures and 3×3 shifted for energies, which are extrapolated from a Gaussian smearing of 0.2 eV. Each energy had a search for lower electronic states. rev-vdW-DF2's also tested for a magnet, and the other methods have spin only where it found one. In a bond or a structure the slab's atoms are marked (s) and the layer's (l), and z is from the slab's highest atom under the layer alone. Atoms count as bonded within 1.22 times the sum of their covalent radii plus 0.1 Å, and hollows of different stacking aren't told apart. Wavenumbers are with the slab held still, so by the reduced mass the stretch of a bond to one of its atoms is too low, by up to about half where that atom is much the lighter. The layer is held still too, so the stretch of a heavy atom's bond to one of its light atoms can be several times too low. The layer's copies are spectators, and whatever the equation names is added to them. Every structure has that same count, which stay whole on the slab but are arranged anew, and its energy is taken against the layer alone, as its own search arranged it, which needn't be the lowest way. What is added can squeeze the spectators into the rest of a small cell, which can cost more than on a wide face at this coverage. Only a metal atom that is added, bare or in a complex, may bond to spectators, and not if one of its ligands is their like. Any other bond to one counts as another species, and so as another step. Whether such a layer would form, or last at a process's temperature, isn't tested here. Each reactant and product is at its lowest found, in a cell of its own with the whole layer. But Ru(C2H5)Cp(CO)2* was sought by landing the free molecule, so a lower form may lie behind a barrier. A path may pass through such a form, and the values still count from the given one.", "the_layer_alone_in_rev-vdW-DF2": {"copies_by_their_bonds": {"C to 3 Ru; H to 1 Ru (×2)": 6, "C to 1 Ru": 1, "C to 3 Ru; H to 1 Ru": 1}}, "search": "The learned potential PET-MAD began 32 scans, tried tops in 176 further arrangements of the spectators, and refined the lowest. DFT tried 2 of its lowest paths, and a lower one may exist. Moves between sites, of the spectators too, are taken to be faster than the step.", "known_errors": ["Against 15 barriers of small molecules on Ru, Rh, Ir and NiAl, derived from measurements (three are those of functionals that match molecular beams, one of them RPBE), the mean absolute error was 0.41 eV (46% of the mean size) in rev-vdW-DF2, 0.50 (55%) in r²SCAN+rVV10, 0.35 (39%) in optB88-vdW and 0.16 (18%) in RPBE. On average rev-vdW-DF2 put the 7 from the gas 0.56 eV (77%) too low, the 5 splittings on the surface 0.29 eV (31%) too low and the 3 recombinations 0.28 eV (22%) too high. In rev-vdW-DF2, 29 differences between them of over 0.2 eV (0.87 on average) were 58% off, and 86% had the right sign. So rev-vdW-DF2 missed our pass mark (0.2 eV and 25%, with differences under 50% off and 85% right in sign). RPBE met it. Trends between faces are barely tested. No measured case had a halogen, a precursor or a large ligand, or was on Mo or a silicide.", "In all 26 whole reactions that were checked against tabulated enthalpies (of metal halides, carbonyls and RuO₄), all four methods put the way from the gaseous precursor to the film too far uphill, by a mean 1.6 to 1.9 eV a molecule (47% to 57% of the mean size). Their spread doesn't show this error, and how it's shared among the steps is unknown.", "That check is of clean faces. Among spectators only two values were checked, water's binding among O on Ru and CO's barrier to burning among O on Rh (with 0.44 of a layer, against the measured 0.5), and the mean absolute error was 0.18 eV (20% of the mean size) in rev-vdW-DF2, 0.33 (37%) in r²SCAN+rVV10, 0.18 (21%) in optB88-vdW and 0.27 (30%) in RPBE. These are too few for a pass.", "A lower arrangement may exist. A fragment that is no step's reactant has seldom had such a start.", "Of 161 random states and tops on covered faces, a search twice as long from another seed found one lower by over 0.1 eV for 29 (18%), by 1.12 eV at most, and only a higher one for 25. It found one for 1 of the 2 that had none.", "In 14 random cases with no spin in the narrower cells, VASP's r²SCAN+rVV10 gave the saddles' heights over their two ends within 0.008 eV of this program's on average (1.0% of their mean size), and 0.04 eV at worst."], "outcome": "On the lowest proposed path DFT couldn't converge this step's saddle, so the barrier is only an estimate, which may be too high or too low. The top is no stationary point: DFT relaxed it with its reacting coordinates held where PET-MAD's path was highest, and with springs on any other bond within the adsorbate that was about to part. Its distances from the slab were held too, as a first relaxation slid away from that point or was otherwise unsound. ", "top_above_the_reactants_eV": {"clean": {"r²SCAN+rVV10": 0.6, "optB88-vdW": 0.54, "RPBE": 0.68}}, "top_above_the_free_molecule_eV": {"clean": {"rev-vdW-DF2": -2.25, "r²SCAN+rVV10": -2.71, "optB88-vdW": -2.11, "RPBE": 0.33}}, "in_rev-vdW-DF2": {"apart": {"Ru(C2H5)Cp(CO)2*": "Ru to 3 Ru; C to 3 Ru (×2); O to 1 Ru (×2)"}, "at_the_top": {"bonds_to_the_slab_Å": {"Ru1–Ru(s)": [2.68, 2.7, 2.94], "C19–Ru(s)": [2.12, 2.18, 2.24], "O20–Ru(s)": [2.14], "C21–Ru(s)": [2.07, 2.26, 2.43], "O22–Ru(s)": [2.17]}, "own_bonds_Å": {"Ru1–C2": 2.13, "C2–C5": 1.52, "C9–C11": 1.42, "C11–C13": 1.43, "C13–C15": 1.42, "C9–C17": 1.42, "C15–C17": 1.41, "Ru1–C19": 1.98, "C19–O20": 1.27, "Ru1–C21": 1.96, "C21–O22": 1.25}, "bader_charge_e": -1.38, "bader_charges_e": {"Ru1": 0.52, "C2": -0.13, "C5": 0.01, "C9": -0.07, "C11": -0.11, "C13": -0.1, "C15": -0.07, "C17": -0.06, "C19": 0.34, "O20": -1.07, "C21": 0.41, "O22": -1.08}, "work_function_eV": {"the_layer_alone": 3.6, "with_it": 4.66}, "wavenumbers_cm-1": "54i 6 38 64 76 82 103 110 124 136 140 158 178 205 225 238 260 318 326 341 391 407 436 460 555 572 582 649 658 664 684 723 735 788 835 882 927 966 969 984 997 1002 1119 1129 1204 1215 1224 1247 1332 1348 1390 1402 1409 1417 1431 1448 2898 2918 2981 2983 3034 3097 3109 3121 3130 3146", "to_the_nearest_spectators_Å": ["O20–H(l) 2.18", "O22–H(l) 2.52", "O22–H(l) 2.56"], "structure_Å": "Ru1 0.00 0.00 2.26; C2 -1.31 0.64 3.81; H3 -1.61 -0.33 4.26; H4 -2.21 1.09 3.38; C5 -0.65 1.55 4.83; H6 -0.30 2.49 4.38; H7 -1.40 1.82 5.60; H8 0.18 1.08 5.36; C9 2.06 -2.32 5.77; H10 1.63 -3.24 6.16; C11 1.35 -1.30 5.08; H12 0.27 -1.26 4.96; C13 2.27 -0.26 4.77; H14 2.02 0.73 4.39; C15 3.54 -0.63 5.29; H16 4.44 -0.03 5.25; C17 3.40 -1.89 5.91; H18 4.19 -2.43 6.44; C19 -0.24 1.81 1.49; O20 -0.22 2.96 2.02; C21 -1.60 -0.91 1.59; O22 -2.66 -1.35 2.10; Ru(s) -1.72 1.01 0.10; Ru(s) -0.38 -1.38 -0.01; Ru(s) 1.00 1.03 -0.04; Ru(s) -0.37 3.42 -0.06; Ru(s) -3.12 -1.35 -0.03; H(l) -1.71 4.16 3.06; H(l) -3.16 -3.76 2.64; H(l) -5.05 -1.56 3.01"}}, "notes": ["Ru(C2H5)Cp(CO)2* is bound differently on the clean face (Ru to 3 Ru; C to 3 Ru (×2); O to 1 Ru (×2)), so the two faces' values are of unlike states.", "On the clean face, the reactants are still whole on both sides of the saddle, so it only changes how they're bound.", "The two faces' tops are bound in unlike ways, so their difference includes a change of path.", "In RPBE the reactant lies above the free molecule at this structure, so barriers and rates from that state mean little there."], "run_times": ["a search for a fragment's layers with the learned potential PET-MAD (226 atoms): 10,704 s on 16 vCPUs (Intel Xeon).", "anneals by molecular dynamics, and relaxations with a learned potential, and not DFT (156 atoms): 127 s on one shared H100.", "relaxations with a learned potential, and not DFT (156 atoms): 4 s on one shared H100.", "rev-vdW-DF2 relaxation of a slab in our DFT code, 5 runs (156 atoms): 301 to 2,273 s each on 16 vCPUs (AMD EPYC, Intel Xeon).", "rev-vdW-DF2 single point on a slab in our DFT code, with a search for lower electronic states, 3 runs (156 to 178 atoms): 60 to 1,483 s each on 16 vCPUs (AMD EPYC, Intel Xeon).", "a search for a fragment's poses with the learned potential PET-MAD (122 atoms): 853 s on 16 vCPUs (AMD EPYC).", "a search for a step's saddles with the learned potential PET-MAD, 3 runs (122 to 178 atoms): 2,465 to 9,480 s each on 16 vCPUs (AMD EPYC).", "a search for a fragment's poses among spectators with the learned potential PET-MAD (178 atoms): 3,272 s on 16 vCPUs (Intel Xeon).", "rev-vdW-DF2 search for a saddle and its ends in our DFT code, with the learned potential PET-MAD choosing the steps (178 atoms): 12,840 s on 16 vCPUs (Intel Xeon).", "r²SCAN+rVV10 single point on a slab in our DFT code, with a search for lower electronic states, 2 runs (156 to 178 atoms): 537 to 933 s each on 16 vCPUs (AMD EPYC, Intel Xeon).", "optB88-vdW single point on a slab in our DFT code, with a search for lower electronic states, 2 runs (156 to 178 atoms): 197 to 422 s each on 16 vCPUs (Intel Xeon).", "RPBE single point on a slab in our DFT code, with a search for lower electronic states, 2 runs (156 to 178 atoms): 99 to 134 s each on 16 vCPUs (AMD EPYC, Intel Xeon).", "rev-vdW-DF2 relaxation of a held top in our DFT code, with the learned potential PET-MAD choosing the steps (178 atoms): 413 s on 16 vCPUs (Intel Xeon).", "rev-vdW-DF2 force constants of an adsorbate by finite differences in our DFT code, 4 runs (178 atoms): 1,684 to 4,482 s each on 16 vCPUs (AMD EPYC, Intel Xeon)."]}